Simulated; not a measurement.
{"formula": "WMo2Te6", "space_group": "P3m1", "property": "Raman spectrum", "method": {"name": "harmonic modes at Γ, from force constants by displacements in r²SCAN+rVV10, and Born charges and Raman tensors by perturbation theory in r²SCAN, with Placzek's formula for a powder's areas at 532 nm and 300 K, off resonance", "program": "The DFT code, with our own scripts for the modes, their symmetries and their areas", "known_error": "In our tests on 40 insulators, half of 110 measured Raman lines were met within 1.4%, and nine in ten within 7%."}, "notes": ["Strongest means of largest area. Widths aren't calculated, and a narrow line may stand taller.", "Only a few kinds of bond are examined in naming a mode's motion, so it may also stretch others.", "Polar modes are given at their transverse frequencies, with only the Raman area that is scattered within about 15 cm⁻¹ of those. Their longitudinal and oblique waves scatter at other frequencies, and are left out of the lines, the total and the shares.", "Stability away from Γ wasn't calculated.", "The values leave out spin–orbit coupling.", "The remaining notes are on the crystal's structure and ground state.", "Without spin–orbit coupling, a narrow gap in r²SCAN+rVV10 of a compound of Sb, Te, Hg or Tl can be too wide as well as too narrow.", "With spin–orbit coupling a gap in r²SCAN+rVV10 is usually too narrow, so it needn't be nearer the real one than the gap without."], "caution": "Some of these results are doubtful; see the notes after them.", "structure": {"cell": {"a": 3.54, "c": 22.029}, "sites": [["W", "1a", 0, 0, 0], ["Mo", "1a", 0, 0, 0.3557], ["Mo", "1b", "1/3", "2/3", 0.6777], ["Te", "1a", 0, 0, 0.5962], ["Te", "1a", 0, 0, 0.7592], ["Te", "1b", "1/3", "2/3", 0.0816], ["Te", "1b", "1/3", "2/3", 0.2743], ["Te", "1b", "1/3", "2/3", 0.4372], ["Te", "1b", "1/3", "2/3", 0.9183]], "relaxed_in": "r²SCAN+rVV10", "starting_structure": "a calculated one from the Alexandria database"}, "values": {"lines_allowed_by_symmetry": 16, "strongest_line_cm-1": null, "strongest_line_percent_of_area": null, "strongest_line_efficiency_1e-9_per_cm_per_sr": null, "total_efficiency_1e-9_per_cm_per_sr": null, "lines": [{"frequency_cm-1": 6, "symmetry": "E", "area_percent_of_strongest": null, "kinetic_energy_and_motion": "Te 66%, W 20%"}, {"frequency_cm-1": 20, "symmetry": "E", "area_percent_of_strongest": null, "kinetic_energy_and_motion": "Te 71%, Mo 23%"}, {"frequency_cm-1": 26, "symmetry": "A1", "area_percent_of_strongest": null, "kinetic_energy_and_motion": "Te 65%, W 23%"}, {"frequency_cm-1": 31, "symmetry": "A1", "area_percent_of_strongest": null, "kinetic_energy_and_motion": "Te 71%, Mo 26%"}, {"frequency_cm-1": 119, "symmetry": "E", "area_percent_of_strongest": null, "kinetic_energy_and_motion": "Te 100%"}, {"frequency_cm-1": 120, "symmetry": "E", "area_percent_of_strongest": null, "kinetic_energy_and_motion": "Te 100%"}, {"frequency_cm-1": 123, "symmetry": "E", "area_percent_of_strongest": null, "kinetic_energy_and_motion": "Te 100%"}, {"frequency_cm-1": 175, "symmetry": "A1", "area_percent_of_strongest": null, "kinetic_energy_and_motion": "Te 100%"}, {"frequency_cm-1": 177, "symmetry": "A1", "area_percent_of_strongest": null, "kinetic_energy_and_motion": "Te 100%"}, {"frequency_cm-1": 182, "symmetry": "A1", "area_percent_of_strongest": null, "kinetic_energy_and_motion": "Te 100%; stretches W–Te"}, {"frequency_cm-1": 200, "symmetry": "E", "area_percent_of_strongest": null, "kinetic_energy_and_motion": "W 58%, Te 42%; stretches W–Te"}, {"frequency_cm-1": 238, "symmetry": "E", "area_percent_of_strongest": null, "kinetic_energy_and_motion": "Mo 73%, Te 27%; stretches Mo–Te"}, {"frequency_cm-1": 238, "symmetry": "E", "area_percent_of_strongest": null, "kinetic_energy_and_motion": "Mo 73%, Te 27%; stretches Mo–Te"}, {"frequency_cm-1": 246, "symmetry": "A1", "area_percent_of_strongest": null, "kinetic_energy_and_motion": "W 58%, Te 42%; stretches W–Te"}, {"frequency_cm-1": 291, "symmetry": "A1", "area_percent_of_strongest": null, "kinetic_energy_and_motion": "Mo 73%, Te 27%; stretches Mo–Te"}, {"frequency_cm-1": 293, "symmetry": "A1", "area_percent_of_strongest": null, "kinetic_energy_and_motion": "Mo 73%, Te 27%; stretches Mo–Te"}], "optical_modes_by_where_symmetry_allows_them": {"Raman and infrared": "8A1 + 8E"}, "mean_electronic_permittivity": 14.11}, "ground_state": {"method": "r²SCAN+rVV10", "program": "dft", "energy_above_hull_meV_per_atom": 22, "magnetic_order": "none"}, "notes_on_the_results": {"notes": ["The program's own bound on the numerical error of the Raman tensors, in r²SCAN, stayed over a quarter of their largest entry on the meshes that were tried. That happens where the bands are light and the gap is narrow, and here the gap on the k-mesh is about 1.1 eV. So the lines' areas are unsettled, and nothing that rests on them counts as a value.", "Its lines under 50 cm⁻¹ aren't counted among the strongest, in the shares or in the efficiencies. They lie close to the laser's own line, and their areas go nearly as the inverse square of an unsure frequency. As calculated, and in percent of the strongest line above 50 cm⁻¹, those areas are 28 at 6, 19 at 20, 21 at 26 and under 1 at 31 cm⁻¹.", "By the unsettled areas, the line of largest area above 50 cm⁻¹, at 177 cm⁻¹ and of symmetry A1, has an efficiency of 2888 × 10⁻⁹ per cm and steradian, and 50% of the area of all the transverse lines above 50 cm⁻¹. Together, they have 5816 × 10⁻⁹ per cm and steradian.", "The line at 182 cm⁻¹ is 87% as strong as the strongest, so a small error could make them change places.", "In the vibration at 177 cm⁻¹, with the largest move of an atom taken as 0.1 Å, the first-order changes of length include +0.06 to +0.07 Å for Mo–Te (2.72 Å long) and −0.02 Å for W–Te (2.72 Å long).", "For the three strongest lines above 50 cm⁻¹ by the unsettled areas, the sites with at least 15% of the kinetic energy are: Te1 (28%), Te2 (27%), Te5 (21%) and Te4 (20%) in the A1 line at 177 cm⁻¹; Te6 (49%) and Te3 (48%) in the A1 line at 182 cm⁻¹; W (58%), Te3 (21%) and Te6 (21%) in the E line at 200 cm⁻¹. An element's sites are numbered in the structure's order.", "The Raman tensors hadn't settled with the k-points and the real-space grids. The DFT code bounds their error by 31% of the largest entry, and a strength goes as their square.", "With a least direct gap of only 1.00 eV in r²SCAN+rVV10, the Raman strengths are rough, and in our test a gap of 1.2 eV gave ZnO the wrong strongest line. They grow fast as a gap narrows, so any error in the gap shows in them, and a laser of 2.33 eV that is near the real gap, or above it, gives other strengths, by resonance.", "The lowest frequency is too near zero to tell whether the crystal would distort, since for such a vibration a real one under 20 cm⁻¹ can't be told from an imaginary one.", "The remaining notes are on the crystal's structure and ground state.", "In a separate calculation of its elastic constants at 0 K, a strain lowered the structure's energy, so it came out mechanically unstable. These values are for it undistorted."]}, "run_times": {"this_property": ["r²SCAN+rVV10 finite-difference Γ-point phonons with their ground state (9 atoms, 144 k-points): 71 s on 16 vCPUs (AMD EPYC).", "r²SCAN DFPT permittivity and Born charges with their ground state (9 atoms, 144 k-points, further k-points of its own for the field's response): 34 s on 16 vCPUs (AMD EPYC).", "r²SCAN DFPT Raman tensors and χ⁽²⁾ with their ground state, 2 runs (9 atoms): 13 min (162 k-points, 200-point k-mesh for the field's response in a reduced basis) and 40 min (49 k-points, 288-point k-mesh for the field's response in a reduced basis) on 16 vCPUs.", "Together these used 15 vCPU-hours."]}}